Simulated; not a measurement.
{"formula": "La2ZnPtO6", "space_group": "P2_1/c", "property": "point defect", "of": {"defect": "Fe on Zn's site"}, "method": {"name": "HSE06 supercell at one k-point, with the atoms held where r²SCAN left them after a search in PBEsol, and corrected for its size", "program": "VASP 6.6.1, with our DFT code for the band gap and the permittivities, and pydefect 0.10.1 for the correction", "known_error": "Twelve levels of V to Ni in five semiconductors, none an oxide or halide, lay 0.2 eV too near the valence band on average and up to 0.75."}, "notes": ["Charges from +4 to −2 were calculated, in a supercell of 80 atoms whose images lie 11.2 Å apart. There, at one mean-value k-point, away from Γ, VASP relaxed 36 defect structures with PBEsol, and then, with r²SCAN, the best at each charge that the defect held. A relaxation stops, often at its first step in the second functional, once it is predicted to gain under 4 meV more in the first or 8 meV in the second, and that gain is counted. One that runs out of steps may have up to 50 meV left. The size correction (after Kumagai and Oba) uses a static permittivity of 20 to 21 by axis.", "An electron that might trap itself beside it wasn't sought. Only the nearest neighbours are listed, so longer bonds may be left out.", "In such a compound of Pt, HSE06's gap may be too wide as well as too narrow, and the levels' depths err with it.", "The remaining notes are on the crystal's structure and ground state.", "The gap of an oxide of Zn, Cd, In or tetravalent Sn in r²SCAN is often half the real one."], "caution": "Some of these results are doubtful; see the notes after them.", "values": {"host_band_gap_eV": 3.35, "stable_charges": null, "transition_levels": [{"charges": "+1/0", "above_valence_band_eV": null, "below_conduction_band_eV": null}, {"charges": "0/-2", "above_valence_band_eV": null, "below_conduction_band_eV": null}]}, "structure": {"cell": {"a": 5.591, "b": 5.7, "c": 9.703, "beta": 125.19}, "sites": [["La", "4e", 0.2607, 0.0494, 0.7495], ["Zn", "2a", 0, 0, 0], ["Pt", "2d", 0.5, 0, 0.5], ["O", "4e", 0.1648, 0.0213, 0.2525], ["O", "4e", 0.2553, 0.7037, 0.0464], ["O", "4e", 0.3462, 0.2106, 0.0475]], "relaxed_in": "r²SCAN", "starting_structure": "a calculated one from the Open Quantum Materials Database"}, "ground_state": {"method": "r²SCAN", "program": "our DFT code", "energy_above_hull_meV_per_atom": 0, "magnetic_order": "none"}, "notes_on_the_results": {"notes": ["VASP then ran HSE06 on seven of the defect's structures and on the perfect cell, with the atoms held. Those are the states that were stable in r²SCAN or might become so, with any other spin that lay lowest in PBEsol but that neither of the two could hold, and the hybrid hasn't tested any other charge. The valence-band top is the perfect cell's highest level, moved by r²SCAN's step from its k-point to the true top, and the gap of 3.3 eV is HSE06's by our DFT code. These values leave out spin–orbit coupling, which narrows the ground state's gap by 0.10 eV.", "As the Fermi level rises through the gap, the defect's charge seems to go from +1 to 0, then −2. (+1/0) isn't settled, and came out 2.06 eV above the valence-band top and 1.28 eV below the conduction-band bottom. (0/−2) isn't settled, and came out 2.90 eV above the valence-band top and 0.44 eV below the conduction-band bottom. It takes more than one electron at once (negative U), and there the charge −1 lies 0.64 eV higher.", "Counting from the valence-band top, the study from r²SCAN's energies, in the same gap, has (+1/0) at 2.15 eV; (0/−2) at 2.88 eV.", "At a charge of 0, with four unpaired electrons and 92% of the atoms' spin on one Fe, it has 6 O at 2.03 to 2.06 Å, where Zn had 6 O at 2.07 to 2.09 Å. At a charge of +1, with five unpaired electrons and 85% of the atoms' spin on one Fe, it has 6 O at 2.00 to 2.03 Å, where Zn had 6 O at 2.07 to 2.09 Å. At a charge of −2, with two unpaired electrons and 65% of the atoms' spin on one Fe, it has 6 O at 1.89 to 2.10 Å, where Zn had 6 O at 2.07 to 2.09 Å.", "At a charge of +4 the run of a structure that isn't among the stable ones in r²SCAN didn't finish soundly, and is left out.", "At a charge of −2, HSE06 leaves a force of 0.7 eV/Å, net of any in the perfect cell, on an atom, so that state might gain up to some tenths of an eV by relaxing.", "At a charge of +2 at least one starting structure didn't settle, or rearranged the whole cell, and is left out. Where Fe has a partly filled d or f shell, its levels are less sure, since its structures and spins come from semilocal functionals, and a hybrid too can misplace such a shell. At a charge of −2 the host's own atoms have taken moments in the hybrid, which the runs without spin lack. That can make it far too stable, so these levels and energies can't be trusted."]}, "run_times": {"this_property": ["Our DFT code, r²SCAN single point (20 atoms, 36 k-points): 14 s on 4 vCPUs (AMD EPYC).", "Our DFT code, HSE06 single point (20 atoms, 32 k-points): 90 s on 16 vCPUs (AMD EPYC).", "Our DFT code, r²SCAN single point with band energies (20 atoms, 72 k-points, bands at 4 k-points): 20 s on 4 vCPUs (AMD EPYC).", "Our DFT code, r²SCAN DFPT Γ-point phonons, permittivity and Born charges with their ground state (20 atoms, 75 k-points, further k-points of its own for the field's response): 84 s on 16 vCPUs (AMD EPYC).", "pydefect, finite-size charge corrections, 44 runs: 2 to 4 s each on 4 vCPUs, summing to 1.7 min.", "Its runs, timed or not, include those on the perfect crystal, and the semilocal search for the defect's structures."]}}